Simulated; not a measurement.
{"formula": "RbGeBr2Cl", "space_group": "P4/mmm", "property": "electric field gradients and quadrupole couplings", "method": {"name": "r²SCAN+rVV10", "program": "dft", "known_error": "In our tests on 74 crystals, 83 quadrupole couplings of various elements lay typically 10% from the measured ones, and within 25% four times in five, though small ones can be far off."}, "notes": ["The gradients are for atoms at rest. Vzz is the tensor's principal value of largest size. A coupling is the size of eQVzz/h, for the isotope's tabulated quadrupole moment Q (Stone, IAEA, INDC(NDS)-0833, 2021)."], "caution": "The crystal's structure or ground state is in some doubt; see the notes after the results.", "values": {"sites": {"Rb": {"Vzz_1e21_V_per_m2": -0.26, "asymmetry": 0.0, "isotope": "87Rb", "quadrupole_coupling_size_MHz": 0.825, "highest_NQR_line_MHz": 0.412}, "Ge": {"Vzz_1e21_V_per_m2": 1.14, "asymmetry": 0.0, "isotope": "73Ge", "quadrupole_coupling_size_MHz": 5.41, "highest_NQR_line_MHz": 0.902}, "Br": {"Vzz_1e21_V_per_m2": 28.4, "asymmetry": 0.04, "isotope": "79Br", "quadrupole_coupling_size_MHz": 212, "highest_NQR_line_MHz": 106}, "Cl": {"Vzz_1e21_V_per_m2": 13.6, "asymmetry": 0.0, "Vzz_axis": "along c (towards a neighbouring Ge)", "isotope": "35Cl", "quadrupole_coupling_size_MHz": 26.8, "highest_NQR_line_MHz": 13.4}}}, "structure": {"cell": {"a": 5.464, "c": 5.173}, "sites": [["Rb", "1a", 0, 0, 0], ["Ge", "1d", 0.5, 0.5, 0.5], ["Br", "2e", 0, 0.5, 0.5], ["Cl", "1c", 0.5, 0.5, 0]], "relaxed_in": "r²SCAN+rVV10", "starting_structure": "a calculated one from the Alexandria database"}, "ground_state": {"method": "r²SCAN+rVV10", "program": "dft", "energy_above_hull_meV_per_atom": 38, "magnetic_order": "none"}, "notes_on_the_results": {"notes": ["By Löwdin's projections, Cl's p orbital along the axis of Vzz holds 1.62 electrons, and the two across it 1.93 each on average. These counts move charge from anions to cations, so they compare only between sites with like neighbours, and to about 0.03 electron. In our tests such counts followed large changes of a gradient, but not always those of about 10%.", "The remaining notes are on the crystal's structure and ground state.", "In r²SCAN+rVV10, a gap as narrow as this crystal's is often half the real one, or less."]}, "run_times": {"this_property": ["r²SCAN+rVV10 single point with electric field gradients (5 atoms, 250 k-points): 8 s on 4 vCPUs (Intel Xeon).", "r²SCAN+rVV10 single point (5 atoms, 250 k-points): 8 s on 4 vCPUs (Intel Xeon).", "Together these used 64 vCPU-seconds."]}}